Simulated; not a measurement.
{"formula": "BiCuF5", "space_group": "C2/c", "property": "orbital make-up of the electronic states", "method": {"name": "r²SCAN+U (U = 3 eV on Cu), with Löwdin's projections of the states", "program": "our DFT code", "known_error": "In our tests on eleven compounds of Cr to Ni, VASP's U, which acts on other orbitals than our DFT code's, gave the d states 1 to 9 points more of the valence edge, in one made the lowest empty state another band's, and moved the d states' centre up by up to 0.4 eV and the anion's p down by up to 0.6 in the five where those were compared, while another choice of orbitals often changes a share by 10 to 60% of itself."}, "notes": ["Our DFT code projects the states on free atoms' orbitals, made orthogonal by Löwdin's method, and our own script averages over energy, so counts and shares are approximate.", "A shell's centre is the mean energy of the middle 80% of its filled states, over all its element's atoms, and its marks are the means around their 10% and 90% points. Its count includes its share of the bonds, so a formally empty shell has one too.", "What a shell has below the lowest energy that is counted, as in the 2s bands of N, O and F, is left out, so its count can be short.", "Energies are from the valence-band top, and states are counted down to −12 eV, or −17 for Bi 6s. A shell may have gaps between its marks, so its centre is a mean and needn't be a level. Weight in a distant band can pull a mark far out, and the centre too.", "The U lowers the filled states of the shell that it acts on and raises the empty ones, so these figures depend on its size.", "The shares of the highest filled and the lowest empty state are means over any states that are degenerate with them. Those within 0.3 eV can differ, since a flatter band nearby can outweigh that state.", "The rest of the states lies in shells that aren't named, such as most elements' outer s, or in no orbital, as between the atoms. Most metals' empty p shells aren't projected on, so their neighbours' counts and shares take in part of that weight.", "These states are calculated without spin–orbit coupling, which would split Bi 6p.", "The remaining notes are on the crystal's structure and ground state.", "In our tests on five chlorides and bromides, the gap in r²SCAN with a U was up to 1.5 eV too narrow. We have tested no fluoride, whose gap may be several eV too narrow.", "r²SCAN+U can choose the wrong magnetic order, or give one to a crystal that really has none.", "Where Cu is beyond divalent, the gap and the moments can be false: r²SCAN with a U gave both to LaCuO₃, whose films are paramagnetic metals (Wang et al., arXiv:2504.07369, 2025)."], "caution": "The crystal's structure or ground state is in some doubt; see the notes after the results.", "values": {"filled_shells": {"Bi 6s": {"electrons_per_atom": 1.9, "centre_eV": -7.17, "lower_mark_eV": -9.4, "upper_mark_eV": -0.5}, "Bi 6p": {"electrons_per_atom": 0.9, "centre_eV": -4.23, "lower_mark_eV": -5.3, "upper_mark_eV": -2.1}, "Cu 3d": {"electrons_per_atom": 9.1, "centre_eV": -2.77, "lower_mark_eV": -5.1, "upper_mark_eV": -0.9}, "F 2p": {"electrons_per_atom": 5.7, "centre_eV": -2.93, "lower_mark_eV": -5.0, "upper_mark_eV": -1.4}}, "shares_within_0.3_eV_of_the_valence_band_top_percent": {"F 2p": 54, "Cu 3d": 29, "Bi 6s": 14, "Bi 6p": 1, "the rest": 2}, "shares_within_0.3_eV_of_the_conduction_band_bottom_percent": {"Cu 3d": 77, "F 2p": 16, "Bi 6p": 3, "Bi 6s": 1, "the rest": 4}, "shares_of_the_highest_filled_state_percent": {"F 2p": 53, "Cu 3d": 30, "Bi 6s": 14, "Bi 6p": 1, "the rest": 2}, "shares_of_the_lowest_empty_state_percent": {"Cu 3d": 77, "F 2p": 12, "Bi 6p": 5, "the rest": 6}}, "structure": {"cell": {"a": 8.989, "b": 7.06, "c": 7.48, "beta": 114.54}, "sites": [["Bi", "4e", 0, 0.4442, 0.25], ["Cu", "4a", 0, 0, 0], ["F", "4e", 0, 0.0928, 0.25], ["F", "8f", 0.0045, 0.318, 0.9505], ["F", "8f", 0.2295, 0.0132, 0.6182]], "relaxed_in": "r²SCAN+U (U = 3 eV on Cu)", "starting_structure": "a calculated one from the Alexandria database"}, "ground_state": {"method": "r²SCAN+U", "program": "our DFT code", "energy_above_hull_meV_per_atom": 55, "magnetic_order": "antiferromagnetic"}, "notes_on_the_results": {"notes": ["The remaining notes are on the crystal's structure and ground state.", "The electrons with a U may settle in several states, and this is the lowest that a search found in this cell."]}, "run_times": {"this_property": ["Our DFT code, r²SCAN+U single point with density of states (14 atoms, 100 k-points, 968-point k-mesh for the density of states, spin-polarised): 2.1 min on 16 vCPUs (AMD EPYC)."]}}